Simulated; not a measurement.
{"formula": "Ba2BiSbO6", "space_group": "Fm-3m", "property": "electric field gradients and quadrupole couplings", "method": {"name": "r²SCAN", "program": "dft", "known_error": "In our tests on 74 crystals, 83 quadrupole couplings of various elements lay typically 10% from the measured ones, and within 25% four times in five, though small ones can be far off."}, "notes": ["The gradients are for atoms at rest. Vzz is the tensor's principal value of largest size. A coupling is the size of eQVzz/h, for the isotope's tabulated quadrupole moment Q (Stone, IAEA, INDC(NDS)-0833, 2021).", "Spin–orbit coupling is left out, which can move the gradients at and beside Bi and Sb. In our tests it moved some heavy elements' by next to nothing, and Bi's in Bi₂Se₃ by over half.", "The remaining notes are on the crystal's structure and ground state.", "A measured crystal that otherwise matches it is reported with a distortion to a lower symmetry, which the calculated one lacks.", "A real form can lie above another if it is made at high pressure or temperature. DFT can also misrank two forms, as r²SCAN puts rutile above anatase, and hcp Co above bcc.", "With spin–orbit coupling a gap in r²SCAN is usually too narrow, so it needn't be nearer the real one than the gap without."], "caution": "The crystal's structure or ground state is in some doubt; see the notes after the results.", "structure": {"cell": {"a": 8.578}, "sites": [["Ba", "8c", 0.25, 0.25, 0.25], ["Bi", "4a", 0, 0, 0], ["Sb", "4b", 0.5, 0.5, 0.5], ["O", "24e", 0.2678, 0, 0]], "relaxed_in": "r²SCAN", "starting_structure": "a calculated one from the Materials Project"}, "values": {"sites": {"Ba": {"Vzz_1e21_V_per_m2": 0.0}, "Bi": {"Vzz_1e21_V_per_m2": 0.0}, "Sb": {"Vzz_1e21_V_per_m2": 0.0}, "O": {"Vzz_1e21_V_per_m2": 8.85, "asymmetry": 0.0, "Vzz_axis": "along ⟨100⟩ (towards a neighbouring Sb)", "isotope": "17O", "quadrupole_coupling_size_MHz": 5.48, "highest_NQR_line_MHz": 1.64}}}, "ground_state": {"method": "r²SCAN", "program": "dft", "energy_above_hull_meV_per_atom": 7, "magnetic_order": "none"}, "notes_on_the_results": {"notes": ["Among the atoms of O, Vzz lies along 3 different directions.", "By Löwdin's projections, O's p orbital along the axis of Vzz holds 1.52 electrons, and the two across it 1.78 each on average. These counts move charge from anions to cations, so they compare only between sites with like neighbours, and to about 0.03 electron. In our tests such counts followed large changes of a gradient, but not always those of about 10%.", "The remaining notes are on the crystal's structure and ground state.", "The crystal lies 7 meV per atom above another structure of this formula, a measured one (COD 2100574) in space group R-3.", "Without spin–orbit coupling, a wide gap in r²SCAN of an oxide of Bi is typically within about 10% of the measured edge of absorption."]}, "run_times": {"this_property": ["r²SCAN single point with electric field gradients (10 atoms, 6×6×6 k-mesh): 6 s on 4 vCPUs (AMD EPYC).", "r²SCAN single point (10 atoms, 6×6×6 k-mesh): 5 s on 4 vCPUs (AMD EPYC).", "Together these used 44 vCPU-seconds."]}}